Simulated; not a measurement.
{"formula": "Ta2C", "space_group": "P-3m1", "property": "Bader charges", "method": {"name": "r²SCAN, with Bader's analysis of the density", "program": "our DFT code", "known_error": "In our tests on over 100 crystals, our DFT code's and VASP's mean charges of an element differed by 0.01 e in the median, and by about 0.3 e at most, in perchlorates, where our DFT code's match a calculation with all the electrons."}, "notes": ["A Bader charge is not an oxidation state: in a salt it's usually smaller, and in an alloy it also counts how the atoms share the space.", "Our own script averages the atoms' charges, and gives any maximum of the density on a bond between two like atoms of a non-metal or metalloid to those atoms.", "Electrons between the atoms, as in an electride, count as an atom's unless the density has a maximum there.", "The values leave out spin–orbit coupling."], "caution": "The crystal's structure or ground state is in some doubt; see the notes after the results.", "values": {"mean_charges_e": {"Ta": 1.0, "C": -2.01}, "mean_basin_volumes_Å3": {"Ta": 15.2, "C": 11.1}}, "structure": {"cell": {"a": 3.11, "c": 4.943}, "sites": [["Ta", "2d", "1/3", "2/3", 0.2534], ["C", "1a", 0, 0, 0]], "relaxed_in": "r²SCAN", "starting_structure": "a measured one from the Crystallography Open Database"}, "ground_state": {"method": "r²SCAN", "program": "our DFT code", "energy_above_hull_meV_per_atom": 0, "magnetic_order": "none"}, "notes_on_the_results": {"notes": ["The remaining notes are on the crystal's structure and ground state.", "Learned potentials relaxed some other structures of this formula and put them higher, and DFT didn't calculate them, so one may still be lower."]}, "run_times": {"this_property": ["Our DFT code, r²SCAN single point with Bader charges (3 atoms, 6,174 k-points): 11 s on 4 vCPUs (Intel Xeon)."]}}